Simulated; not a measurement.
{"formula": "Sr2NiSbO6", "space_group": "I4/m", "property": "band gap and magnetic moments under pressure", "method": {"name": "r²SCAN+U (U = 2.4 eV on Ni), from cells of slightly less and more volume with the shape and atoms relaxed, at 0 K", "program": "dft", "known_error": "In our tests of r²SCAN on nine mostly stiff crystals without moments, the gap's dE/d ln V was on average 1.0 eV from the measured one and its dE/dP 7 meV per GPa, though a soft crystal's error per GPa can be many times that, and those tests say nothing of a magnet's slopes."}, "notes": ["The slopes leave out spin–orbit coupling, which can change them.", "The remaining notes are on the crystal's structure and ground state.", "In our tests on oxides, the gap in r²SCAN with a U missed measured ones by 0.5 eV on average, and was about as often too wide as too narrow.", "r²SCAN+U can choose the wrong magnetic order, or give one to a crystal that really has none."], "values": {"gap_slope_with_pressure_meV_per_GPa": -17.6, "gap_slope_with_log_volume_eV": 2.48, "least_direct_gap_slope_with_log_volume_eV": -2.53, "log_moment_slope_with_log_volume": 2.23, "hydrostatic_bulk_modulus_GPa": 141}, "structure": {"cell": {"a": 5.434, "c": 8.236}, "sites": [["Sr", "4d", 0, 0.5, 0.25], ["Ni", "2a", 0, 0, 0], ["Sb", "2b", 0, 0, 0.5], ["O", "4e", 0, 0, 0.2621], ["O", "8h", 0.1995, 0.2904, 0]], "relaxed_in": "r²SCAN+U (U = 2.4 eV on Ni)", "starting_structure": "a calculated one from the Alexandria database"}, "ground_state": {"method": "r²SCAN+U", "program": "dft", "energy_above_hull_meV_per_atom": 37, "band_gap_eV": 0.34, "band_gap_with_spin_orbit_eV": 0.34, "magnetic_order": "ferromagnetic"}, "notes_on_the_results": {"notes": ["With 1% less and more volume (steps of 0.01 in ln V), and the shape and atoms relaxed, in the same magnetic order, the pressure changes by +1.45 and −1.37 GPa, which is a bulk modulus of 141 GPa. Each 1% of volume changes a by 0.29% and c by 0.43%.", "The r²SCAN+U gap changes by −25 meV when squeezed and by +24 meV when stretched, so dE/d ln V is 2.48 eV and dE/dP is −17.6 meV per GPa.", "The least direct gap changes by +24 meV when squeezed and by −26 meV when stretched, so its dE/d ln V is −2.53 eV and its dE/dP is 17.9 meV per GPa.", "The integral of the spin density's size, which is 0.16 μB per atom, changes by −2.18% when squeezed and by +2.29% when stretched, so d ln m/d ln V is 2.23. The net moment doesn't change.", "The remaining notes are on the crystal's structure and ground state.", "The gap depends on the magnetic order: on the k-points of the final runs in r²SCAN+U, an order with opposed spins at +10.1 meV per Ni has a gap about 0.3 eV wider than the given order's."]}, "run_times": {"this_property": ["r²SCAN+U relaxation in a fixed cell, 5 runs (10 atoms, 300 k-points, spin-polarised): from 8 s (1 step) to 19 s (4 steps) on 16 vCPUs (AMD EPYC), summing to 64 s.", "r²SCAN+U single point with band energies, 3 runs (10 atoms, 300 k-points, bands at 36 k-points, spin-polarised): 8 to 10 s each on 16 vCPUs (AMD EPYC), summing to 27 s.", "Together these used 24 vCPU-minutes."]}}